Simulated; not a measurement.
{"formula": "BaSr4Au2O8", "space_group": "I4/mmm", "property": "band gap under pressure", "method": {"name": "r²SCAN, from cells of slightly less and more volume with the shape and atoms relaxed, at 0 K", "program": "dft", "known_error": "In our tests of r²SCAN on nine mostly stiff crystals without moments, the gap's dE/d ln V was on average 1.0 eV from the measured one and its dE/dP 7 meV per GPa, though a soft crystal's error per GPa can be many times that."}, "notes": ["The slopes leave out spin–orbit coupling, which can change them.", "The remaining notes are on the crystal's structure and ground state.", "In our tests on compounds of Rh, Ir, Pd, Pt or Au with oxygen or a halogen, the gap in r²SCAN was typically 30 to 50% narrower than HSE06's, which may itself be too wide."], "caution": "Some of these results are doubtful; see the notes after them.", "values": {"gap_slope_with_pressure_meV_per_GPa": 7.7, "gap_slope_with_log_volume_eV": -0.76, "least_direct_gap_slope_with_log_volume_eV": -0.76, "hydrostatic_bulk_modulus_GPa": 98.5}, "structure": {"cell": {"a": 8.434, "c": 6.584}, "sites": [["Ba", "2a", 0, 0, 0], ["Sr", "8h", 0.2784, 0.2784, 0], ["Au", "4d", 0, 0.5, 0.25], ["O", "16n", 0, 0.2603, 0.2432]], "relaxed_in": "r²SCAN", "starting_structure": "a calculated one, made by putting other elements into a structure from the Materials Project or the Crystallography Open Database and relaxing it with the learned potential PET-OMat"}, "ground_state": {"method": "r²SCAN", "program": "dft", "energy_above_hull_meV_per_atom": 0, "band_gap_eV": 1.79, "band_gap_with_spin_orbit_eV": 1.75, "magnetic_order": "none"}, "notes_on_the_results": {"notes": ["With 2% less and more volume (steps of 0.02 in ln V), and the shape and atoms relaxed, the pressure changes by +2.06 and −1.88 GPa, which is a bulk modulus of 98.5 GPa. Each 1% of volume changes a by 0.29% and c by 0.42%.", "The r²SCAN gap changes by +14 meV when squeezed and by −16 meV when stretched, so dE/d ln V is −0.76 eV and dE/dP is 7.7 meV per GPa.", "The gap stays direct, so the least direct gap has nearly the same slope.", "A slope of under 1 eV in the volume is within the method's error, so even its sign is unsure."]}, "run_times": {"this_property": ["r²SCAN relaxation in a fixed cell, 5 runs (15 atoms, 192 k-points): from 9 s (1 step) to 14 s (3 steps) on 16 vCPUs (AMD EPYC), summing to 57 s.", "r²SCAN single point with band energies, 3 runs (15 atoms, 45 k-points, bands at 25 k-points): 15 to 16 s each on 4 vCPUs (AMD EPYC), summing to 46 s.", "Together these used 18 vCPU-minutes."]}}